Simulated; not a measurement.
{"formula": "Zr3Ru2Ir", "space_group": "P4/mmm", "property": "Bader charges", "method": {"name": "r²SCAN, with Bader's analysis of the density", "program": "our DFT code", "known_error": "In our tests on over 100 crystals, our DFT code's and VASP's mean charges of an element differed by 0.01 e in the median, and by about 0.3 e at most, in perchlorates, where our DFT code's match a calculation with all the electrons."}, "notes": ["Sites are numbered by element in the order of the structure's list, and are given only where an element's atoms differ by 0.05 e or more.", "A Bader charge is not an oxidation state: in a salt it's usually smaller, and in an alloy it also counts how the atoms share the space.", "Our own script averages the atoms' charges, and gives any maximum of the density on a bond between two like atoms of a non-metal or metalloid to those atoms.", "Electrons between the atoms, as in an electride, count as an atom's unless the density has a maximum there.", "The values leave out spin–orbit coupling."], "structure": {"cell": {"a": 3.29, "c": 9.685}, "sites": [["Zr", "1a", 0, 0, 0], ["Zr", "2g", 0, 0, 0.3327], ["Ru", "2h", 0.5, 0.5, 0.1674], ["Ir", "1d", 0.5, 0.5, 0.5]], "relaxed_in": "r²SCAN", "starting_structure": "a calculated one from the Alexandria database"}, "values": {"mean_charges_e": {"Zr": 1.61, "Ru": -1.51, "Ir": -1.8}, "charges_of_unlike_sites_e": {"Zr1": 1.55, "Zr2": 1.63}, "mean_basin_volumes_Å3": {"Zr": 12.9, "Ru": 21.6, "Ir": 23.0}}, "ground_state": {"method": "r²SCAN", "program": "our DFT code", "energy_above_hull_meV_per_atom": 37, "magnetic_order": "none"}, "run_times": {"this_property": ["Our DFT code, r²SCAN single point with Bader charges (6 atoms, 864 k-points): 18 s on 4 vCPUs (AMD EPYC)."]}}